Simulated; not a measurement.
{"what": "The passage of one H₂ molecule from the gas through monolayer 1H-MoSe₂ with no defect.", "series": ["Gases through monolayer 1H-MoSe₂ with no defect (the gas changes)", "H₂ through openings in monolayer 1H-MoSe₂ (the opening changes)", "H₂ through sheets with no defect (the sheet changes)"], "method": "Plane-wave PAW DFT in VASP 6.6.1, with Gaussian smearing of 0.01 eV, and a correction of the energy for the cell's dipole. Structures, and every value that names no other method, are from r²SCAN+rVV10 on Γ alone, at its own lattice constant. Structures, paths and vibrations are on quicker settings (450 eV, coarser grids and softer datasets), and the values under energies are single points at 500 eV. At each minimum and top the next lower total moment was tried too. So was the next higher, if the free guest and the empty sheet have that much, if moments were opposed, or if the gap for turning a spin was under 1.2 eV. Where a low-lying state had two or more unpaired electrons on separate atoms, one start with those opposed was tried as well. The values of HSE06+D3(BJ), rev-vdW-DF2, RPBE+D3(0) are single points at those structures, from r²SCAN+rVV10's lowest spin state and any of another total within 0.4 eV, and not their own minima or saddles. D3 is added by the library dftd3, with no three-body term. Each value under energies includes the change that r²SCAN+rVV10 gave on a shifted 2×2 k-mesh. The periodic cell is neutral, with one guest, and the sheet free-standing, with no substrate or field. Spin is collinear, with no spin–orbit coupling. Energies are static, with no zero-point or thermal terms, except where they say so.", "search": "The learned potential PET-MAD-S 1.6 proposed the structures. It relaxed the gas from 36 random places and turns within the sheet, each at a fixed height and within 2.1 Å of the cell's middle, and from ten above it. From 5 of the lowest of those in which the gas and the sheet stayed whole, it pulled the gas out to both sides, which gave no whole way through. Minima were relaxed in r²SCAN+rVV10 with every atom free and the cell fixed. No way was tried on which the gas comes out in pieces or changes atoms with the sheet, and reactions weren't searched for, so a lower route or minimum may exist.", "lab_check": "This kind missed four of its five marks against measurements, in r²SCAN+rVV10, one of them only for want of two rates. The barriers out of bilayer silica's cage for Ar, Kr and Xe are 1% under, 11% over and 22% over those that we infer from release temperatures on Ru (Zhong et al., Adv. Funct. Mater. 29, 1806583), so their rise from Ar to Xe is 57% too steep. Ten wells on graphene are 19% deeper in all than values scaled from graphite's, and neon's twice as deep. Three wells' heights are within 4%. Of twelve measured limits on rates through perfect sheets, ten are met, and for two we have no rate. We found no measured barrier for a known vacancy, boundary or hole, so those are unchecked.", "known_errors": "The search can miss a lower path or minimum. Eight random cases were searched again, harder and from another seed: seven gave the same within 2 meV, and one a top 16% higher. In cells 1.8 times as large, three cases on graphene and h-BN had tops and wells within 7%. The other functionals are at the main one's lattice constant, so part of their spread is strain. In graphene and h-BN, RPBE gains about 0.8 eV for each Å by which the sheet's bonds lengthen in all, which can be most of a low barrier, and rev-vdW-DF2 a third of that. On the chalcogenides that turns the relaxations' noise into up to 0.01 eV, or all of helium's well. ", "definitions": "Energies count from the free, relaxed gas and the empty sheet, unless they say otherwise. The path runs from above the sheet to below it. A height is that of the gas's centre of mass over the sheet's middle plane, as that lies about the opening. A well is a minimum in which the gas is whole, and none of its atoms lies within 1.2 times their covalent radii's sum of one of the sheet's. A minimum that fails that test counts as bonded, but for a noble gas's. The energy that is simply called the well's is that of the lowest before the path's first hump, or where the faces are alike, of any deeper one after its last, whose mirror image would come first. One within the opening is any between the first and last humps, and can lie outside the sheet. The contacts are the shortest, and the tightest for the atoms' covalent radii, and needn't be whole shells. An element's widening is the mean move, away from the gas and within the sheet's plane, of its atom that is nearest to the gas and any up to 0.3 Å further. A tilt is the angle of the molecule's axis from the upward normal.", "empty_sheet": {"cell": "Mo27Se54", "lattice_constant_A": 3.308, "faces_are_alike": true, "widest_straight_channel_radius_to_the_nuclei_A": 1.91, "cell_moment_muB": 0, "gap_between_the_cells_levels_at_Γ_eV": {"r²SCAN+rVV10": 1.56, "HSE06+D3(BJ)": 1.92}}, "free_gas": {"bonds_A": ["H–H 0.742"], "moment_muB": 0}, "outcome": "There is no barrier to give, as the learned potential found no way on which the gas came through whole and left the sheet's atoms in their places. DFT didn't test that.", "energies": {"well_over_the_free_gas_eV": {"r²SCAN+rVV10": -0.03, "HSE06+D3(BJ)": -0.059, "rev-vdW-DF2": -0.046, "RPBE+D3(0)": -0.06}}, "agreement": {"well_over_the_free_gas": "The 4 functionals span 0.030 eV (100% of r²SCAN+rVV10's value), and agree on the sign."}, "well": {"height_A": 5.04, "tilt_degrees": 54, "own_bonds_A": ["H–H 0.743"], "closest_contacts_A": ["H to Se 3.46", "H to Se 3.83"], "bader_charge_e": 0.0, "largest_move_of_a_sheet_atom_A": 0.0, "cell_moment_muB": 0, "gap_between_the_cells_levels_at_Γ_eV": {"r²SCAN+rVV10": 1.56, "HSE06+D3(BJ)": 1.92}}, "structures": {"about": "Cartesian positions in Å, from r²SCAN+rVV10, of the guest and then of 24 of the sheet's atoms about its way.", "cell": [[14.884, 8.593, 0.0], [-14.884, 8.593, 0.0], [0.0, 0.0, 17.0]], "empty": ["Mo 4.96 -0.95 0.00", "Mo 3.31 1.91 0.00", "Se 4.96 0.95 1.66", "Se 4.96 0.96 -1.66", "Mo 0.00 1.91 0.00", "Se 1.65 0.95 1.66", "Se 1.65 0.96 -1.66", "Se 0.00 3.82 1.66", "Se 0.00 3.82 -1.66", "Mo 1.65 4.77 0.00", "Se 3.31 3.82 1.66", "Se 3.31 3.82 -1.66", "Mo 0.00 -3.82 0.00", "Mo -1.65 -0.95 0.00", "Se 0.00 -1.91 1.66", "Se 0.00 -1.91 -1.66", "Mo 1.65 -0.95 0.00", "Se 3.31 -1.91 1.66", "Se 3.31 -1.91 -1.66", "Se -3.31 -1.91 1.66", "Se -3.31 -1.91 -1.66", "Mo -3.31 1.91 0.00", "Se -1.65 0.95 1.66", "Se -1.65 0.95 -1.66"], "well": ["H 0.10 0.11 5.26", "H -0.49 0.19 4.82", "Mo 4.96 -0.95 0.00", "Mo 3.31 1.91 0.00", "Se 4.96 0.95 1.66", "Se 4.96 0.95 -1.66", "Mo 0.00 1.91 0.00", "Se 1.65 0.95 1.66", "Se 1.65 0.95 -1.66", "Se 0.00 3.82 1.66", "Se 0.00 3.82 -1.66", "Mo 1.65 4.77 0.00", "Se 3.31 3.82 1.66", "Se 3.31 3.82 -1.66", "Mo 0.00 -3.82 0.00", "Mo -1.65 -0.96 0.00", "Se 0.00 -1.91 1.66", "Se 0.00 -1.91 -1.66", "Mo 1.65 -0.95 0.00", "Se 3.31 -1.91 1.66", "Se 3.31 -1.91 -1.66", "Se -3.31 -1.91 1.66", "Se -3.31 -1.91 -1.66", "Mo -3.31 1.91 0.00", "Se -1.65 0.95 1.66", "Se -1.65 0.95 -1.66"]}, "run_times": ["r²SCAN+rVV10 relaxations of the perfect sheet's unit in VASP, at eight lattice constants (3 atoms): 997 s on 32 vCPUs (AMD EPYC).", "r²SCAN+rVV10 relaxation in VASP, with any trials of other spin states, 2 runs (81 to 83 atoms): 658 to 1,252 s each on 32 vCPUs (AMD EPYC, Intel Xeon).", "r²SCAN+rVV10 relaxation in VASP, with any trials of other spin states (2 atoms): 126 s on 8 vCPUs (AMD EPYC).", "a search for resting places and paths, by the learned potential PET-MAD-S 1.6 (83 atoms): 380 s on 8 vCPUs (AMD EPYC).", "single points in VASP, with any trials of other spin states, by r²SCAN+rVV10, rev-vdW-DF2, RPBE+D3(0), 2 runs (81 to 83 atoms): 3,966 to 11,626 s each on 16 vCPUs (AMD EPYC, Intel Xeon).", "single points in VASP, with any trials of other spin states, by r²SCAN+rVV10, HSE06+D3(BJ), 2 runs (81 to 83 atoms): 2,037 to 2,959 s each on 32 vCPUs (AMD EPYC).", "the guest's vibrations by finite differences, in r²SCAN+rVV10, in VASP (2 atoms): 444 s on 8 vCPUs (Intel Xeon).", "single points in VASP, with any trials of other spin states, by r²SCAN+rVV10, rev-vdW-DF2, RPBE+D3(0) (2 atoms): 346 s on 8 vCPUs (AMD EPYC).", "single points in VASP, with any trials of other spin states, by r²SCAN+rVV10, HSE06+D3(BJ) (2 atoms): 256 s on 8 vCPUs (AMD EPYC).", "single points in VASP, with any trials of other spin states, by r²SCAN+rVV10 (2 atoms): 59 s on 8 vCPUs (Intel Xeon)."]}